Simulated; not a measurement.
{"formula": "Nd2Zr2O7", "space_group": "Fd-3m", "property": "the optical frequencies, with the atoms that move in each", "method": {"name": "lattice dynamics at Γ, starting from the crystal as relaxed in revTPSS", "program": "VASP 6.6.1", "run_in": "revTPSS", "as_run": ["VASP calculated the vibrations at Γ from displacements in revTPSS, for the relaxed crystal."], "in_general": "The harmonic frequencies at the zone centre of the primitive cell are calculated in the ground state's own method and magnetic order, for a metal or an insulator. They leave out the longitudinal shift, anharmonicity and the rest of the zone, so they can't show that a crystal is stable. Against 15 or more crystals' measurements, r²SCAN's and HSE06's highest frequency was typically 2 or 3% off, more if soft. Our DFT code gives the force constants, or VASP the forces on displaced atoms, from which our own scripts take them. The scripts impose the crystal's symmetry and the acoustic sum rule, and find the modes.", "caveats": ["Our PAW files hold the 4f electrons of Nd in the core, as those of a trivalent ion, so its 4f moments and levels are left out unless a method treats that shell by name."]}, "notes": ["VASP calculated the vibrations at Γ from displacements in revTPSS, for the relaxed crystal."], "structure": {"origin_choice": 2, "cell": {"a": 10.709}, "sites": [["Nd", "16c", 0, 0, 0], ["Zr", "16d", 0.5, 0.5, 0.5], ["O", "8a", 0.125, 0.125, 0.125], ["O", "48f", 0.4147, 0.125, 0.125]], "relaxed_in": "revTPSS", "starting_structure": "a measured one from the Crystallography Open Database"}, "values": {"lowest_optical_vibration_at_Γ_in_cm⁻¹": 46, "highest_vibration_at_Γ_without_the_longitudinal_shift_in_cm⁻¹": 739}, "notes_on_the_results": {"notes": ["Optical vibrations at Γ in cm⁻¹, each with the element that has the largest share of its kinetic energy: 46 (×3, 99% Nd), 85 (×2, 89% Nd), 90 (×3, 47% Zr), 120 (×3, 81% Nd), 126 (×2, 65% O), 128 (×3, 94% Zr), 185 (×3, 47% Zr), 207 (×3, 93% O), 234 (77% Nd), 247 (×3, 100% O), 283 (×3, 97% O), 285 (92% Zr), 304 (×3, 100% O), 323 (×2, 100% O), 324 (×3, 49% Zr), 350 (85% O), 379 (×3, 88% O), 382 (×2, 60% Zr), 401 (×3, 100% O), 478 (100% O), 492 (×3, 91% O), 519 (×3, 100% O), 553 (×3, 100% O), 561 (×3, 98% O), 739 (×3, 100% O). In a polar crystal these are the transverse frequencies.", "Each element's frequency in cm⁻¹, if one of its atoms moved in every primitive cell, all in step, with the other atoms held, as a root mean square over sites and directions: Nd 136, Zr 232 and O 422. The root mean square of all the frequencies at Γ, with the three acoustic ones as zero, is 356 cm⁻¹."]}, "run_times": {"this_calculation": ["VASP, revTPSS forces in one displaced cell for Γ phonons, 10 runs (22 atoms, 3×3×3 k-mesh): 98 s to 4.7 min each on 16 vCPUs, summing to 29 min."]}}